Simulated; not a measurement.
{"formula": "Rb2RuBrCl5", "space_group": "I4mm", "property": "effective masses", "method": {"name": "r²SCAN+rVV10 without spin–orbit coupling or phonons, as the bare bands' conductivity masses, averaged over each edge's carriers at 300 K", "program": "The DFT code and BoltzTraP2 26.3.1"}, "notes": ["A carrier's mass is the harmonic mean over directions.", "The distance to the next band is the least at one k-point, among the states within 0.1 eV of the edge.", "The masses are averaged over magnetic domains.", "The moments are held in their order, which a real crystal may have lost at 300 K. Another order, even of nearly the same energy, can halve or double a heavy mass.", "The magnetic cell is 4 times as large as the crystal's primitive cell. That folds the bands, so the next band can be the same one, brought from another wavevector.", "The remaining notes are on the crystal's structure and ground state.", "Without a U, the gap in r²SCAN+rVV10 of a compound with moments on an open d shell can be several times too narrow.", "r²SCAN+rVV10 can choose the wrong magnetic order, or give one to a crystal that really has none."], "caution": "Some of these results are doubtful; see the notes after them.", "structure": {"cell": {"a": 6.973, "c": 10.018}, "sites": [["Rb", "4b", 0, 0.5, 0], ["Ru", "2a", 0, 0, 0.2505], ["Br", "2a", 0, 0, 0.0022], ["Cl", "2a", 0, 0, 0.4863], ["Cl", "8c", 0.2365, 0.2365, 0.2498]], "relaxed_in": "r²SCAN+rVV10", "starting_structure": "a calculated one from the Alexandria database"}, "values": {"electron_mass_mₑ": 14, "electron_masses_by_direction_mₑ": {"in the ab plane": 18, "along c": 9.5}, "electron_density_of_states_mass_mₑ": 8.8, "effective_density_of_conduction_states_at_300_K_per_cm3": 6.6e+20, "distance_to_the_next_conduction_band_of_its_spin_eV": 0.01, "hole_mass_mₑ": 4.6, "hole_masses_by_direction_mₑ": {"in the ab plane": 6.1, "along c": 3.1}, "hole_density_of_states_mass_mₑ": 3.8, "effective_density_of_valence_states_at_300_K_per_cm3": 1.8e+20, "distance_to_the_next_valence_band_of_its_spin_eV": 0.02}, "ground_state": {"method": "r²SCAN+rVV10", "program": "dft", "energy_above_hull_meV_per_atom": 3, "magnetic_order": "antiferromagnetic"}, "notes_on_the_results": {"notes": ["The gap of these bands, 0.35 eV, is well under HSE06's, 1.68, so their edges may be other states than the real ones, or have other shapes.", "The remaining notes are on the crystal's structure and ground state.", "In its magnetic order, a distortion strains the crystal by up to 0.2%, which is averaged out in the structure that is given.", "The ground state leaves out spin–orbit coupling, which is strong on Ru, and can change or remove the moments, and with them the order and any gap."], "on_the_method": {"known_error": "We have no test on magnets or on bands as narrow as its electrons' and holes', whose masses depend strongly on the functional, and whose real carriers often hop as small polarons."}}, "run_times": {"this_property": ["r²SCAN+rVV10 single point with band energies, 7 runs (36 atoms, 48 k-points, spin-polarised): from 81 s (bands at 31 k-points) to 13 min (bands at 160 k-points) on 16 vCPUs, summing to 51 min.", "BoltzTraP2, band interpolation and Boltzmann transport (36 atoms, 12 bands, 262 irreducible k-points): 4 s on 4 vCPUs (AMD EPYC).", "Together these used 14 vCPU-hours."]}}